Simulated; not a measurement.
{"formula": "K3IrCl6", "space_group": "P2_1/c", "property": "Bader charges", "method": {"name": "r²SCAN+rVV10, with Bader's analysis of the density", "program": "our DFT code", "known_error": "In our tests on over 100 crystals, our DFT code's and VASP's mean charges of an element differed by 0.01 e in the median, and by about 0.3 e at most, in perchlorates, where our DFT code's match a calculation with all the electrons."}, "notes": ["A Bader charge is not an oxidation state: in a salt it's usually smaller, and in an alloy it also counts how the atoms share the space.", "Our own script averages the atoms' charges, and gives any maximum of the density on a bond between two like atoms of a non-metal or metalloid to those atoms.", "The values leave out spin–orbit coupling.", "The remaining notes are on the crystal's structure and ground state.", "In our tests on compounds of Rh, Ir, Pd, Pt or Au with oxygen or a halogen, the gap in r²SCAN+rVV10 was typically 30 to 50% narrower than HSE06's, which may itself be too wide.", "With spin–orbit coupling a gap in r²SCAN+rVV10 is usually too narrow, so it needn't be nearer the real one than the gap without."], "caution": "The crystal's structure or ground state is in some doubt; see the notes after the results.", "values": {"mean_charges_e": {"K": 0.86, "Ir": 1.05, "Cl": -0.61}, "mean_basin_volumes_Å3": {"K": 20.8, "Ir": 14.9, "Cl": 29.7}}, "structure": {"cell": {"a": 12.433, "b": 7.405, "c": 11.755, "beta": 108.13}, "sites": [["K", "4e", 0.098, 0.0454, 0.3581], ["K", "4e", 0.3166, 0.5693, 0.2648], ["K", "4e", 0.3176, 0.0673, 0.1145], ["Ir", "2a", 0, 0, 0], ["Ir", "2d", 0.5, 0, 0.5], ["Cl", "4e", 0.0919, 0.2386, 0.6025], ["Cl", "4e", 0.1191, 0.0028, 0.8784], ["Cl", "4e", 0.124, 0.6893, 0.6419], ["Cl", "4e", 0.3504, 0.6934, 0.0053], ["Cl", "4e", 0.3586, 0.2066, 0.3965], ["Cl", "4e", 0.4999, 0.1315, 0.6827]], "relaxed_in": "r²SCAN+rVV10", "starting_structure": "a calculated one from the Materials Project"}, "ground_state": {"method": "r²SCAN+rVV10", "program": "our DFT code", "energy_above_hull_meV_per_atom": 0, "magnetic_order": "none"}, "notes_on_the_results": {"notes": ["The remaining notes are on the crystal's structure and ground state.", "The ground state's band edges weren't searched for again with spin–orbit coupling, so its gap with that may be too wide."]}, "run_times": {"this_property": ["Our DFT code, r²SCAN+rVV10 single point with Bader charges (40 atoms, 36 k-points): 39 s on 16 vCPUs (AMD EPYC)."]}}